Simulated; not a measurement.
{"formula": "Ca3WO6", "space_group": "P2_1/c", "property": "shifts of the vibrations at Γ with pressure", "method": {"name": "harmonic modes at Γ, from force constants by perturbation theory in r²SCAN, in cells with 2% less and more volume, with the shape and atoms relaxed", "program": "The DFT code, with our own scripts for the modes and their slopes", "known_error": "In our tests on 14 insulators without moments, half of 62 measured slopes, all under 10 cm⁻¹ per GPa, were met within 0.4, and nine in ten within 1.1."}, "notes": ["A Grüneisen parameter is −d ln ν/d ln V, and a slope is that times the frequency over the bulk modulus, both at zero pressure and 0 K.", "In our tests, two codes' Grüneisen parameters differed by up to 0.15 for lines above 170 cm⁻¹, and mostly by up to 0.4 for those from 90 to 150, and none under 90 was compared. For a line near 90 cm⁻¹ that pressure softens fast, they were −5.9 and −4.4.", "Polar modes are taken at their transverse frequencies.", "The cell's angles change too, so the axes' changes needn't add up to the volume's.", "The values leave out spin–orbit coupling.", "The remaining notes are on the crystal's structure and ground state.", "A real form can lie above another if it is made at high pressure or temperature. DFT can also misrank two forms, as r²SCAN puts rutile above anatase, and hcp Co above bcc.", "In a wide-gap oxide of Ti, V, Nb, Ta, Mo or W, the gap in r²SCAN is typically 0 to 15% below the measured edge of absorption, by our tests."], "caution": "The crystal's structure or ground state is in some doubt; see the notes after the results.", "structure": {"cell": {"a": 5.527, "b": 5.814, "c": 9.693, "beta": 124.47}, "sites": [["Ca", "2a", 0, 0, 0], ["Ca", "4e", 0.2265, 0.0586, 0.7431], ["W", "2d", 0.5, 0, 0.5], ["O", "4e", 0.1658, 0.1755, 0.4496], ["O", "4e", 0.2609, 0.7251, 0.4279], ["O", "4e", 0.3912, 0.0545, 0.2753]], "relaxed_in": "r²SCAN", "starting_structure": "a measured one from the Crystallography Open Database"}, "values": {"highest_mode_slope_cm-1_per_GPa": 4.7, "highest_mode_gruneisen_parameter": 0.76, "least_gruneisen_parameter_of_modes_from_50_cm-1": 0.2, "modes": [{"frequency_cm-1": 77, "symmetry": "Au", "allowed_in": "infrared", "gruneisen_parameter": 0.2, "slope_cm-1_per_GPa": 0.1, "kinetic_energy_and_motion": "W 58%, O 28%; shifts WO₆ groups"}, {"frequency_cm-1": 86, "symmetry": "Bu", "allowed_in": "infrared", "gruneisen_parameter": 3.5, "slope_cm-1_per_GPa": 2.3, "kinetic_energy_and_motion": "W 45%, O 37%, Ca 18%; shifts WO₆ groups"}, {"frequency_cm-1": 117, "symmetry": "Au", "allowed_in": "infrared", "gruneisen_parameter": 0.5, "slope_cm-1_per_GPa": 0.4, "kinetic_energy_and_motion": "W 69%, O 16%, Ca 15%; shifts WO₆ groups"}, {"frequency_cm-1": 122, "symmetry": "Bu", "allowed_in": "infrared", "gruneisen_parameter": 2.6, "slope_cm-1_per_GPa": 2.4, "kinetic_energy_and_motion": "Ca 54%, W 26%, O 20%"}, {"frequency_cm-1": 123, "symmetry": "Ag", "allowed_in": "Raman", "gruneisen_parameter": 4.3, "slope_cm-1_per_GPa": 4.0, "kinetic_energy_and_motion": "Ca 59%, O 41%"}, {"frequency_cm-1": 135, "symmetry": "Au", "allowed_in": "infrared", "gruneisen_parameter": 1.5, "slope_cm-1_per_GPa": 1.5, "kinetic_energy_and_motion": "Ca 82%, O 16%"}, {"frequency_cm-1": 141, "symmetry": "Bg", "allowed_in": "Raman", "gruneisen_parameter": 1.6, "slope_cm-1_per_GPa": 1.7, "kinetic_energy_and_motion": "O 62%, Ca 38%; turns WO₆ groups"}, {"frequency_cm-1": 146, "symmetry": "Ag", "allowed_in": "Raman", "gruneisen_parameter": 2.1, "slope_cm-1_per_GPa": 2.3, "kinetic_energy_and_motion": "O 73%, Ca 27%; turns WO₆ groups"}, {"frequency_cm-1": 160, "symmetry": "Bu", "allowed_in": "infrared", "gruneisen_parameter": 1.4, "slope_cm-1_per_GPa": 1.7, "kinetic_energy_and_motion": "Ca 77%"}, {"frequency_cm-1": 171, "symmetry": "Au", "allowed_in": "infrared", "gruneisen_parameter": 2.01, "slope_cm-1_per_GPa": 2.6, "kinetic_energy_and_motion": "Ca 78%"}, {"frequency_cm-1": 188, "symmetry": "Au", "allowed_in": "infrared", "gruneisen_parameter": 1.54, "slope_cm-1_per_GPa": 2.2, "kinetic_energy_and_motion": "O 63%, Ca 32%; bends WO₆ groups"}, {"frequency_cm-1": 190, "symmetry": "Bu", "allowed_in": "infrared", "gruneisen_parameter": 1.65, "slope_cm-1_per_GPa": 2.4, "kinetic_energy_and_motion": "Ca 52%, O 38%"}, {"frequency_cm-1": 191, "symmetry": "Ag", "allowed_in": "Raman", "gruneisen_parameter": 1.65, "slope_cm-1_per_GPa": 2.4, "kinetic_energy_and_motion": "Ca 95%"}, {"frequency_cm-1": 197, "symmetry": "Bg", "allowed_in": "Raman", "gruneisen_parameter": 1.48, "slope_cm-1_per_GPa": 2.2, "kinetic_energy_and_motion": "Ca 73%, O 27%"}, {"frequency_cm-1": 206, "symmetry": "Au", "allowed_in": "infrared", "gruneisen_parameter": 0.99, "slope_cm-1_per_GPa": 1.6, "kinetic_energy_and_motion": "Ca 49%, O 43%"}, {"frequency_cm-1": 212, "symmetry": "Bg", "allowed_in": "Raman", "gruneisen_parameter": 1.46, "slope_cm-1_per_GPa": 2.4, "kinetic_energy_and_motion": "O 67%, Ca 33%; turns WO₆ groups"}, {"frequency_cm-1": 215, "symmetry": "Au", "allowed_in": "infrared", "gruneisen_parameter": 1.56, "slope_cm-1_per_GPa": 2.5, "kinetic_energy_and_motion": "Ca 72%, W 22%"}, {"frequency_cm-1": 219, "symmetry": "Bg", "allowed_in": "Raman", "gruneisen_parameter": 2.13, "slope_cm-1_per_GPa": 3.6, "kinetic_energy_and_motion": "Ca 58%, O 42%"}, {"frequency_cm-1": 230, "symmetry": "Bu", "allowed_in": "infrared", "gruneisen_parameter": 1.7, "slope_cm-1_per_GPa": 3.0, "kinetic_energy_and_motion": "Ca 70%, O 22%"}, {"frequency_cm-1": 244, "symmetry": "Bu", "allowed_in": "infrared", "gruneisen_parameter": 0.97, "slope_cm-1_per_GPa": 1.8, "kinetic_energy_and_motion": "Ca 56%, O 32%"}, {"frequency_cm-1": 252, "symmetry": "Ag", "allowed_in": "Raman", "gruneisen_parameter": 1.66, "slope_cm-1_per_GPa": 3.2, "kinetic_energy_and_motion": "O 71%, Ca 29%; turns WO₆ groups"}, {"frequency_cm-1": 259, "symmetry": "Ag", "allowed_in": "Raman", "gruneisen_parameter": 1.85, "slope_cm-1_per_GPa": 3.6, "kinetic_energy_and_motion": "Ca 72%, O 28%"}, {"frequency_cm-1": 262, "symmetry": "Bg", "allowed_in": "Raman", "gruneisen_parameter": 1.75, "slope_cm-1_per_GPa": 3.5, "kinetic_energy_and_motion": "Ca 57%, O 43%"}, {"frequency_cm-1": 262, "symmetry": "Bu", "allowed_in": "infrared", "gruneisen_parameter": 1.39, "slope_cm-1_per_GPa": 2.8, "kinetic_energy_and_motion": "Ca 51%, O 31%, W 19%"}, {"frequency_cm-1": 265, "symmetry": "Au", "allowed_in": "infrared", "gruneisen_parameter": 1.38, "slope_cm-1_per_GPa": 2.8, "kinetic_energy_and_motion": "O 58%, Ca 33%; bends WO₆ groups"}, {"frequency_cm-1": 278, "symmetry": "Au", "allowed_in": "infrared", "gruneisen_parameter": 1.46, "slope_cm-1_per_GPa": 3.1, "kinetic_energy_and_motion": "O 54%, Ca 44%"}, {"frequency_cm-1": 278, "symmetry": "Bu", "allowed_in": "infrared", "gruneisen_parameter": 1.06, "slope_cm-1_per_GPa": 2.2, "kinetic_energy_and_motion": "O 55%, Ca 33%; bends WO₆ groups"}, {"frequency_cm-1": 291, "symmetry": "Bg", "allowed_in": "Raman", "gruneisen_parameter": 2.1, "slope_cm-1_per_GPa": 4.7, "kinetic_energy_and_motion": "O 67%, Ca 33%; turns WO₆ groups"}, {"frequency_cm-1": 297, "symmetry": "Au", "allowed_in": "infrared", "gruneisen_parameter": 2.07, "slope_cm-1_per_GPa": 4.7, "kinetic_energy_and_motion": "Ca 53%, O 39%"}, {"frequency_cm-1": 304, "symmetry": "Bu", "allowed_in": "infrared", "gruneisen_parameter": 1.27, "slope_cm-1_per_GPa": 2.9, "kinetic_energy_and_motion": "O 54%, Ca 29%, W 17%; bends WO₆ groups"}, {"frequency_cm-1": 306, "symmetry": "Ag", "allowed_in": "Raman", "gruneisen_parameter": 1.73, "slope_cm-1_per_GPa": 4.0, "kinetic_energy_and_motion": "O 85%; turns WO₆ groups"}, {"frequency_cm-1": 319, "symmetry": "Au", "allowed_in": "infrared", "gruneisen_parameter": 1.65, "slope_cm-1_per_GPa": 4.0, "kinetic_energy_and_motion": "O 50%, Ca 36%; bends WO₆ groups"}, {"frequency_cm-1": 341, "symmetry": "Au", "allowed_in": "infrared", "gruneisen_parameter": 1.67, "slope_cm-1_per_GPa": 4.3, "kinetic_energy_and_motion": "O 67%, Ca 24%; bends WO₆ groups"}, {"frequency_cm-1": 350, "symmetry": "Bu", "allowed_in": "infrared", "gruneisen_parameter": 1.72, "slope_cm-1_per_GPa": 4.6, "kinetic_energy_and_motion": "O 71%, Ca 19%; bends WO₆ groups"}, {"frequency_cm-1": 356, "symmetry": "Bu", "allowed_in": "infrared", "gruneisen_parameter": 1.86, "slope_cm-1_per_GPa": 5.0, "kinetic_energy_and_motion": "O 50%, Ca 39%"}, {"frequency_cm-1": 362, "symmetry": "Bu", "allowed_in": "infrared", "gruneisen_parameter": 1.68, "slope_cm-1_per_GPa": 4.6, "kinetic_energy_and_motion": "O 66%, Ca 27%; bends WO₆ groups"}, {"frequency_cm-1": 406, "symmetry": "Au", "allowed_in": "infrared", "gruneisen_parameter": 1.22, "slope_cm-1_per_GPa": 3.8, "kinetic_energy_and_motion": "O 64%, Ca 22%; bends WO₆ groups"}, {"frequency_cm-1": 417, "symmetry": "Ag", "allowed_in": "Raman", "gruneisen_parameter": 0.81, "slope_cm-1_per_GPa": 2.6, "kinetic_energy_and_motion": "O 98%; bends WO₆ groups"}, {"frequency_cm-1": 427, "symmetry": "Bu", "allowed_in": "infrared", "gruneisen_parameter": 0.92, "slope_cm-1_per_GPa": 3.0, "kinetic_energy_and_motion": "O 80%; bends WO₆ groups"}, {"frequency_cm-1": 433, "symmetry": "Bg", "allowed_in": "Raman", "gruneisen_parameter": 0.78, "slope_cm-1_per_GPa": 2.6, "kinetic_energy_and_motion": "O 97%; bends WO₆ groups"}, {"frequency_cm-1": 452, "symmetry": "Ag", "allowed_in": "Raman", "gruneisen_parameter": 0.86, "slope_cm-1_per_GPa": 3.0, "kinetic_energy_and_motion": "O 100%; bends WO₆ groups"}, {"frequency_cm-1": 454, "symmetry": "Au", "allowed_in": "infrared", "gruneisen_parameter": 1.1, "slope_cm-1_per_GPa": 3.8, "kinetic_energy_and_motion": "O 85%; bends WO₆ groups"}, {"frequency_cm-1": 465, "symmetry": "Ag", "allowed_in": "Raman", "gruneisen_parameter": 0.87, "slope_cm-1_per_GPa": 3.1, "kinetic_energy_and_motion": "O 100%; bends WO₆ groups"}, {"frequency_cm-1": 467, "symmetry": "Bg", "allowed_in": "Raman", "gruneisen_parameter": 0.99, "slope_cm-1_per_GPa": 3.5, "kinetic_energy_and_motion": "O 98%; bends WO₆ groups"}, {"frequency_cm-1": 485, "symmetry": "Bg", "allowed_in": "Raman", "gruneisen_parameter": 0.84, "slope_cm-1_per_GPa": 3.1, "kinetic_energy_and_motion": "O 99%; bends WO₆ groups"}, {"frequency_cm-1": 540, "symmetry": "Bu", "allowed_in": "infrared", "gruneisen_parameter": 1.28, "slope_cm-1_per_GPa": 5.3, "kinetic_energy_and_motion": "O 97%; stretches W–O antisymmetrically"}, {"frequency_cm-1": 546, "symmetry": "Au", "allowed_in": "infrared", "gruneisen_parameter": 1.21, "slope_cm-1_per_GPa": 5.0, "kinetic_energy_and_motion": "O 96%; stretches W–O antisymmetrically"}, {"frequency_cm-1": 559, "symmetry": "Bu", "allowed_in": "infrared", "gruneisen_parameter": 1.21, "slope_cm-1_per_GPa": 5.2, "kinetic_energy_and_motion": "O 97%; stretches W–O antisymmetrically"}, {"frequency_cm-1": 578, "symmetry": "Ag", "allowed_in": "Raman", "gruneisen_parameter": 1.34, "slope_cm-1_per_GPa": 5.9, "kinetic_energy_and_motion": "O 100%; stretches W–O antisymmetrically"}, {"frequency_cm-1": 583, "symmetry": "Au", "allowed_in": "infrared", "gruneisen_parameter": 1.1, "slope_cm-1_per_GPa": 4.9, "kinetic_energy_and_motion": "O 93%; stretches W–O antisymmetrically"}, {"frequency_cm-1": 595, "symmetry": "Bu", "allowed_in": "infrared", "gruneisen_parameter": 1.03, "slope_cm-1_per_GPa": 4.6, "kinetic_energy_and_motion": "O 94%; stretches W–O antisymmetrically"}, {"frequency_cm-1": 606, "symmetry": "Ag", "allowed_in": "Raman", "gruneisen_parameter": 1.21, "slope_cm-1_per_GPa": 5.6, "kinetic_energy_and_motion": "O 100%; stretches W–O antisymmetrically"}, {"frequency_cm-1": 606, "symmetry": "Bg", "allowed_in": "Raman", "gruneisen_parameter": 1.2, "slope_cm-1_per_GPa": 5.5, "kinetic_energy_and_motion": "O 100%; stretches W–O antisymmetrically"}, {"frequency_cm-1": 614, "symmetry": "Au", "allowed_in": "infrared", "gruneisen_parameter": 0.94, "slope_cm-1_per_GPa": 4.4, "kinetic_energy_and_motion": "O 92%; stretches W–O antisymmetrically"}, {"frequency_cm-1": 682, "symmetry": "Bg", "allowed_in": "Raman", "gruneisen_parameter": 1.04, "slope_cm-1_per_GPa": 5.4, "kinetic_energy_and_motion": "O 98%; stretches W–O antisymmetrically"}, {"frequency_cm-1": 812, "symmetry": "Bg", "allowed_in": "Raman", "gruneisen_parameter": 0.75, "slope_cm-1_per_GPa": 4.6, "kinetic_energy_and_motion": "O 100%; stretches W–O symmetrically"}, {"frequency_cm-1": 812, "symmetry": "Ag", "allowed_in": "Raman", "gruneisen_parameter": 0.76, "slope_cm-1_per_GPa": 4.7, "kinetic_energy_and_motion": "O 100%; stretches W–O symmetrically"}], "bulk_modulus_GPa": 131, "percent_change_of_axes_for_1_percent_of_volume": {"a": 0.33, "b": 0.27, "c": 0.4}}, "measured": ["The measured highest Raman-active phonon that isn't an LO mode is 811 cm⁻¹, by Raman scattering, on a powder (Andrews et al., Dalton Transactions, 2015).", "A measured frequency includes anharmonicity, which a harmonic one leaves out, and a mode that the measurement doesn't see can lie higher."], "ground_state": {"method": "r²SCAN", "program": "dft", "energy_above_hull_meV_per_atom": 8, "magnetic_order": "none"}, "notes_on_the_results": {"notes": ["A separate calculation of its harmonic spectrum, by frozen waves, found no imaginary mode at its own wavevectors.", "The remaining notes are on the crystal's structure and ground state.", "The crystal lies 8 meV per atom above another structure of this formula, one from the Materials Project in space group R-3."]}, "run_times": {"this_property": ["r²SCAN relaxation in a fixed cell, 7 runs (20 atoms, 150 k-points): from 12 s (1 step) to 19 s (4 steps) on 16 vCPUs (AMD EPYC), summing to 1.9 min.", "r²SCAN DFPT Γ-point phonons with their ground state, 3 runs (20 atoms, 36 k-points): 24 to 30 s each on 16 vCPUs (AMD EPYC), summing to 80 s.", "Together these used 51 vCPU-minutes."]}}